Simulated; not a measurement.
{"material": "ZrOs on AlN(000-1)", "family": "contacts to nitride semiconductors", "design": {"semiconductor": "AlN", "face": "(000-1)", "contact": "ZrOs"}, "name": "ZrOs on AlN(000-1)", "semiconductor": "AlN", "semiconductor_face": "(000-1)", "contact": "ZrOs", "contact_structure": "relaxed from COD 1523503", "contact_space_group": "Pm-3m", "spin": "none, so any magnetic order is left out", "terminating_element": null, "segregated_element": null, "method": "Periodic cells of alternating semiconductor and contact, each with two interfaces and its own orientation of the contact, which takes the strain. The learned potential PET-MAD chose each cell's endings and arrangement. Our DFT code then relaxed all but the semiconductor's middle in r²SCAN (PAW, 480 eV). A barrier joins r²SCAN's Fermi level to the bulk's HSE06 band edges through the electrostatic potential in that middle, with spin–orbit coupling in the valence edge. It is the named face's, and the interface energy is the mean of that face's and the opposite one's. The interface energy is against the bulk semiconductor and the strained contact, whose strain energy is the learned potential's, at the chemical potentials given, which are in the middle of any range that is left free, and against the pure element for any added atoms. That with no reservoir has each cell at the potentials that favour it least, of those that the two crystals allow. A relaxation has settled once its forces are under 0.12 eV/Å and the next step promises under 0.03 eV, or once they are under 0.35 eV/Å and two steps have gained under 0.03 eV.", "check_against_measurements": {"summary": "This method failed its comparison with measurements on such contacts. Against published electron barriers of 13 contacts on GaN and AlN, it was 1.16 eV off (root mean square), though studies of n-type and p-type layers differ by more than that among themselves. Within one study, the difference between two contacts was 1.00 eV off, which is worse than the 0.42 eV of predicting none. AlGaN₂, BN, most compounds and interface energies are unchecked. That comparison came before the search was made to favour stoichiometric faces, and a rerun of most of its cases was still worse than predicting none. The calculated gaps of GaN and AlN are 3.15 and 5.61 eV, against a measured 3.43 (Liu et al., MRS Proceedings) and 6.02 (Physical Review B 82, 075208, 2010). So these values are this method's, and aren't known to be a real contact's.", "properties": {}}, "notes": ["on this polar face the barrier is rough, as the potential's slope in the semiconductor's middle is followed in a straight line to the face", "every interface is clean and at 0 K; the search lets the outer 3 to 4 Å of each crystal mix, which for a reactive metal can take up most or all of the contact, as that may be only 11 Å thick", "the search is short and can miss the lowest arrangement, and the barriers have no image lowering or band bending", "the k-mesh is shifted to leave out the zone's centre, so states at a band's very edge aren't sampled; a negative barrier means that the Fermi level lies in the band, and its size is rough", "VASP supplied the band edges' small steps from the k-mesh to the true extrema, and the spin–orbit shift", "in choosing the cells, any more or less N than a stoichiometric face has was priced at whichever end of the semiconductor's range of chemical potentials favours it least", "the search could add or remove outer atoms, so the element that meets the contact needn't be the one that usually ends this face"], "caution": "Some of these results are doubtful; see the notes after them.", "electron_barrier_eV": 2.64, "hole_barrier_eV": 2.97, "hse06_band_gap_eV": 5.61, "interface_energy_J_per_m2": 2.43, "interface_energy_with_no_reservoir_J_per_m2": 2.82, "values_are": "means over the cells", "cells_without_a_result": 0, "barrier_standard_error_eV": 0.36, "barrier_standard_error_is": "from these cells' scatter", "chemical_potentials_against_the_elements_eV": {"Al": -1.63, "N": -1.63, "Zr": -0.63, "Os": -0.63}, "cells": [{"contact_face": "(111)", "contact_strains_percent": [2.5, 2.5], "area_angstrom2": 58.5, "formula": "Al63N63Os18Zr23", "electron_barrier_eV": 2.28, "hole_barrier_eV": 3.33, "interface_energy_J_per_m2": 2.32, "rough_electron_barrier_at_the_opposite_face_eV": 1.38, "k_mesh": [4, 4, 1], "largest_force_eV_per_angstrom": 0.069, "relaxation_settled": true, "thickest_mixed_layer_angstrom": 1.9, "contact_atoms": 41, "contact_atoms_over_3.6_angstrom_from_the_semiconductors": 26, "structure_from_the_learned_potential": {"lattice_angstrom": [[6.212, 5.38, 0.0], [-7.765, 2.69, 0.0], [0.187, -3.816, 35.96]], "species": ["Os", "Os", "Os", "Zr", "Zr", "Zr", "Os", "Os", "Os", "Al", "Zr", "Zr", "Zr", "Al", "Al", "Al", "Al", "Al", "N", "N", "N", "N", "N", "N", "N", "Al", "Al", "Al", "Al", "Al", "Al", "Al", "Al", "N", "N", "N", "N", "N", "N", "N", "Al", "Al", "Al", "Al", "Al", "Al", "Al", "N", "N", "N", "N", "N", "N", "N", "Al", "Al", "Al", "Al", "Al", "Al", "Al", "N", "N", "N", "N", "N", "N", "N", "Al", "Al", "Al", "Al", "Al", "Al", "Al", "N", "N", "N", "N", "N", "N", "N", "Al", "Al", "Al", "Al", "Al", "Al", "Al", "N", "N", "N", "N", "N", "N", "N", "Al", "Al", "Al", "Al", "Al", "Al", "Al", "N", "N", "N", "N", "N", "N", "N", "Al", "Al", "Al", "Al", "Al", "Al", "Al", "N", "N", "N", "N", "N", "N", "N", "Al", "Al", "Al", "Al", "Al", "Al", "Al", "N", "N", "N", "N", "N", "N", "N", "Zr", "Zr", "Zr", "Zr", "Zr", "Os", "Os", "Os", "Zr", "Zr", "Zr", "Os", "Os", "Os", "Zr", "Zr", "Zr", "Os", "Os", "Os", "Zr", "Zr", "Zr", "Os", "Os", "Os", "Zr", "Zr", "Zr"], "cartesian_positions_angstrom": [[-3.296, 2.019, -14.964], [-1.744, 6.506, -14.916], [1.35, 2.894, -14.792], [3.409, 4.728, -13.903], [-1.228, 3.778, -13.886], [-5.841, 2.896, -13.862], [0.888, 5.589, -12.997], [-3.82, 4.721, -12.99], [-0.765, 1.118, -12.892], [-3.284, 2.083, -12.577], [-1.705, 6.433, -12.337], [1.348, 2.869, -12.151], [3.172, 5.387, -10.594], [0.128, 5.359, -10.443], [-3.273, 5.195, -10.423], [-1.533, 2.664, -10.412], [0.015, 0.263, -10.376], [-4.638, 2.708, -10.351], [-1.584, 6.31, -9.967], [-0.004, 3.593, -9.682], [-3.073, 3.529, -9.635], [1.536, 6.309, -9.623], [-6.163, 3.56, -9.599], [3.121, 3.521, -9.587], [-1.492, 0.974, -9.559], [1.548, 2.668, -9.32], [-1.564, 6.284, -7.916], [-3.104, 3.568, -7.756], [1.569, 6.275, -7.745], [-0.124, 3.662, -7.702], [-1.55, 0.922, -7.7], [-6.203, 3.443, -7.657], [3.216, 3.643, -7.656], [1.536, 2.688, -7.339], [-0.028, 5.428, -7.211], [-3.052, 5.37, -7.197], [-1.576, 8.022, -7.181], [3.112, 5.4, -7.135], [-4.629, 2.67, -7.131], [-1.568, 2.697, -7.123], [-4.643, 2.686, -5.234], [-3.077, 5.371, -5.268], [-1.558, 2.691, -5.23], [-0.01, 5.403, -5.273], [-0.014, -0.024, -5.258], [1.548, 2.691, -5.275], [3.103, 5.39, -5.234], [-6.22, 3.592, -4.73], [3.107, 3.572, -4.734], [-3.104, 3.591, -4.678], [-1.552, 6.272, -4.677], [-1.549, 0.894, -4.685], [0.012, 3.595, -4.722], [1.545, 6.274, -4.684], [-6.212, 3.586, -2.781], [3.106, 3.586, -2.781], [-3.106, 3.586, -2.781], [-1.553, 6.276, -2.781], [-1.553, 0.897, -2.781], [0.0, 3.586, -2.781], [1.553, 6.276, -2.781], [-4.659, 2.69, -2.193], [-3.106, 5.38, -2.193], [-1.553, 2.69, -2.193], [0.0, 5.38, -2.193], [0.0, 0.0, -2.193], [1.553, 2.69, -2.193], [3.106, 5.38, -2.193], [-4.659, 2.69, -0.294], [-3.106, 5.38, -0.294], [-1.553, 2.69, -0.294], [0.0, 5.38, -0.294], [0.0, 0.0, -0.294], [1.553, 2.69, -0.294], [3.106, 5.38, -0.294], [-6.212, 3.586, 0.294], [3.106, 3.586, 0.294], [-3.106, 3.586, 0.294], [-1.553, 6.276, 0.294], [-1.553, 0.897, 0.294], [0.0, 3.586, 0.294], [1.553, 6.276, 0.294], [-6.212, 3.586, 2.193], [3.106, 3.586, 2.193], [-3.106, 3.586, 2.193], [-1.553, 6.276, 2.193], [-1.553, 0.897, 2.193], [0.0, 3.586, 2.193], [1.553, 6.276, 2.193], [-4.659, 2.69, 2.781], [-3.106, 5.38, 2.781], [-1.553, 2.69, 2.781], [0.0, 5.38, 2.781], [0.0, 0.0, 2.781], [1.553, 2.69, 2.781], [3.106, 5.38, 2.781], [-4.663, 2.693, 4.67], [-3.105, 5.383, 4.669], [-1.552, 2.69, 4.677], [0.006, 5.383, 4.67], [0.001, -0.006, 4.67], [1.557, 2.688, 4.669], [3.104, 5.378, 4.669], [-6.219, 3.587, 5.291], [3.106, 3.586, 5.295], [-3.115, 3.593, 5.273], [-1.55, 6.269, 5.291], [-1.554, 0.885, 5.273], [0.011, 3.591, 5.273], [1.558, 6.282, 5.291], [0.021, 3.597, 7.147], [-3.126, 3.599, 7.147], [-1.554, 0.873, 7.147], [-6.232, 3.588, 7.174], [1.564, 6.294, 7.174], [-1.544, 6.258, 7.173], [3.106, 3.587, 7.177], [-1.553, 2.69, 7.674], [0.031, 5.383, 7.795], [-1.564, 8.041, 7.795], [-4.677, 2.714, 7.796], [1.556, 2.69, 7.814], [-3.108, 5.382, 7.813], [3.106, 5.377, 7.813], [-1.552, 2.69, 9.495], [-1.592, 7.961, 9.674], [0.116, 5.399, 9.674], [-4.731, 2.778, 9.676], [-3.128, 5.371, 9.696], [1.558, 2.714, 9.697], [3.126, 5.365, 9.696], [-1.529, 0.952, 10.269], [-0.059, 3.578, 10.269], [-3.068, 3.54, 10.27], [-1.487, 6.167, 10.349], [1.614, 6.386, 10.35], [-6.338, 3.583, 10.35], [3.106, 3.586, 10.388], [-1.456, 4.455, 11.91], [-0.071, 1.718, 11.913], [-3.13, 1.893, 11.919], [0.0, 7.169, 12.653], [3.107, 3.586, 12.698], [5.238, 5.333, 13.739], [-4.215, 3.546, 13.74], [0.523, 4.549, 13.74], [1.054, 1.802, 14.671], [-2.092, 5.38, 14.672], [2.59, 6.247, 14.674], [-1.557, 2.682, 15.513], [-0.005, 7.164, 15.541], [3.105, 3.579, 15.545], [-4.131, 3.562, 16.462], [5.184, 5.394, 16.461], [0.493, 4.474, 16.46], [2.577, 6.264, 17.402], [-2.074, 5.379, 17.406], [1.037, 1.78, 17.399], [3.105, 3.58, 18.288], [-1.556, 2.687, 18.308], [-0.007, 7.161, 18.319], [-4.155, 3.573, 19.25], [5.178, 5.368, 19.262], [0.514, 4.48, 19.264], [2.577, 6.266, 20.158], [-2.07, 5.378, 20.186], [1.035, 1.781, 20.157]]}, "structure_relaxed_in_r2scan": {"lattice_angstrom": [[6.212, 5.38, 0.0], [-7.765, 2.69, 0.0], [0.217, -3.849, 36.012]], "species": ["Os", "Os", "Os", "Zr", "Zr", "Zr", "Os", "Os", "Os", "Al", "Zr", "Zr", "Zr", "Al", "Al", "Al", "Al", "Al", "N", "N", "N", "N", "N", "N", "N", "Al", "Al", "Al", "Al", "Al", "Al", "Al", "Al", "N", "N", "N", "N", "N", "N", "N", "Al", "Al", "Al", "Al", "Al", "Al", "Al", "N", "N", "N", "N", "N", "N", "N", "Al", "Al", "Al", "Al", "Al", "Al", "Al", "N", "N", "N", "N", "N", "N", "N", "Al", "Al", "Al", "Al", "Al", "Al", "Al", "N", "N", "N", "N", "N", "N", "N", "Al", "Al", "Al", "Al", "Al", "Al", "Al", "N", "N", "N", "N", "N", "N", "N", "Al", "Al", "Al", "Al", "Al", "Al", "Al", "N", "N", "N", "N", "N", "N", "N", "Al", "Al", "Al", "Al", "Al", "Al", "Al", "N", "N", "N", "N", "N", "N", "N", "Al", "Al", "Al", "Al", "Al", "Al", "Al", "N", "N", "N", "N", "N", "N", "N", "Zr", "Zr", "Zr", "Zr", "Zr", "Os", "Os", "Os", "Zr", "Zr", "Zr", "Os", "Os", "Os", "Zr", "Zr", "Zr", "Os", "Os", "Os", "Zr", "Zr", "Zr", "Os", "Os", "Os", "Zr", "Zr", "Zr"], "cartesian_positions_angstrom": [[-3.304, 2.024, -14.959], [-1.743, 6.497, -14.932], [1.37, 2.9, -14.822], [3.425, 4.745, -13.911], [-1.245, 3.794, -13.903], [-5.84, 2.897, -13.865], [0.831, 5.553, -12.998], [-3.83, 4.778, -13.005], [-0.691, 1.102, -12.901], [-3.279, 2.108, -12.53], [-1.71, 6.443, -12.332], [1.346, 2.9, -12.2], [3.178, 5.435, -10.647], [0.126, 5.365, -10.46], [-3.29, 5.194, -10.44], [-1.575, 2.662, -10.461], [0.04, 0.294, -10.418], [-4.56, 2.653, -10.355], [-1.59, 6.316, -9.973], [-0.001, 3.591, -9.693], [-3.054, 3.57, -9.592], [1.52, 6.285, -9.591], [-6.132, 3.548, -9.609], [3.126, 3.542, -9.586], [-1.476, 0.974, -9.567], [1.561, 2.666, -9.369], [-1.565, 6.284, -7.946], [-3.103, 3.58, -7.756], [1.566, 6.265, -7.755], [-0.129, 3.655, -7.758], [-1.548, 0.925, -7.734], [-6.195, 3.438, -7.707], [3.217, 3.65, -7.703], [1.538, 2.688, -7.327], [-0.035, 5.416, -7.193], [-3.057, 5.386, -7.17], [-1.57, 8.025, -7.176], [3.118, 5.399, -7.12], [-4.632, 2.669, -7.116], [-1.565, 2.697, -7.111], [-4.647, 2.686, -5.243], [-3.083, 5.38, -5.274], [-1.554, 2.69, -5.242], [-0.016, 5.397, -5.285], [-0.01, -0.022, -5.275], [1.545, 2.69, -5.31], [3.104, 5.388, -5.244], [-6.22, 3.594, -4.71], [3.1, 3.574, -4.71], [-3.102, 3.593, -4.667], [-1.552, 6.276, -4.663], [-1.548, 0.893, -4.671], [0.013, 3.594, -4.703], [1.544, 6.273, -4.673], [-6.212, 3.586, -2.781], [3.106, 3.586, -2.781], [-3.106, 3.586, -2.781], [-1.553, 6.276, -2.781], [-1.553, 0.897, -2.781], [0.0, 3.586, -2.781], [1.553, 6.276, -2.781], [-4.659, 2.69, -2.193], [-3.106, 5.38, -2.193], [-1.553, 2.69, -2.193], [0.0, 5.38, -2.193], [0.0, 0.0, -2.193], [1.553, 2.69, -2.193], [3.106, 5.38, -2.193], [-4.659, 2.69, -0.294], [-3.106, 5.38, -0.294], [-1.553, 2.69, -0.294], [0.0, 5.38, -0.294], [0.0, 0.0, -0.294], [1.553, 2.69, -0.294], [3.106, 5.38, -0.294], [-6.212, 3.586, 0.294], [3.106, 3.586, 0.294], [-3.106, 3.586, 0.294], [-1.553, 6.276, 0.294], [-1.553, 0.897, 0.294], [0.0, 3.586, 0.294], [1.553, 6.276, 0.294], [-6.212, 3.586, 2.193], [3.106, 3.586, 2.193], [-3.106, 3.586, 2.193], [-1.553, 6.276, 2.193], [-1.553, 0.897, 2.193], [0.0, 3.586, 2.193], [1.553, 6.276, 2.193], [-4.659, 2.69, 2.781], [-3.106, 5.38, 2.781], [-1.553, 2.69, 2.781], [0.0, 5.38, 2.781], [0.0, 0.0, 2.781], [1.553, 2.69, 2.781], [3.106, 5.38, 2.781], [-4.664, 2.694, 4.685], [-3.106, 5.382, 4.681], [-1.553, 2.69, 4.691], [0.006, 5.382, 4.684], [-0.001, -0.007, 4.684], [1.555, 2.688, 4.681], [3.103, 5.378, 4.681], [-6.221, 3.589, 5.273], [3.106, 3.586, 5.273], [-3.113, 3.593, 5.26], [-1.55, 6.268, 5.273], [-1.555, 0.888, 5.259], [0.009, 3.59, 5.26], [1.559, 6.283, 5.274], [0.02, 3.595, 7.158], [-3.123, 3.6, 7.159], [-1.556, 0.875, 7.158], [-6.235, 3.591, 7.18], [1.566, 6.293, 7.181], [-1.546, 6.256, 7.18], [3.106, 3.586, 7.178], [-1.552, 2.69, 7.661], [0.029, 5.381, 7.755], [-1.568, 8.042, 7.754], [-4.676, 2.716, 7.75], [1.556, 2.694, 7.779], [-3.111, 5.382, 7.778], [3.108, 5.374, 7.776], [-1.554, 2.691, 9.513], [-1.585, 7.962, 9.658], [0.107, 5.406, 9.659], [-4.737, 2.77, 9.652], [-3.128, 5.377, 9.695], [1.562, 2.709, 9.696], [3.118, 5.363, 9.691], [-1.534, 0.941, 10.225], [-0.048, 3.582, 10.227], [-3.078, 3.547, 10.218], [-1.495, 6.172, 10.286], [1.614, 6.38, 10.271], [-6.332, 3.584, 10.277], [3.106, 3.588, 10.359], [-1.417, 4.445, 11.923], [-0.105, 1.701, 11.915], [-3.145, 1.933, 11.913], [0.003, 7.197, 12.738], [3.103, 3.594, 12.722], [5.265, 5.362, 13.787], [-4.193, 3.555, 13.771], [0.519, 4.592, 13.772], [1.053, 1.833, 14.687], [-2.087, 5.378, 14.696], [2.616, 6.272, 14.69], [-1.54, 2.698, 15.573], [0.015, 7.18, 15.579], [3.117, 3.587, 15.557], [-4.123, 3.567, 16.494], [5.199, 5.384, 16.494], [0.52, 4.481, 16.493], [2.598, 6.255, 17.438], [-2.05, 5.376, 17.449], [1.062, 1.774, 17.434], [3.128, 3.567, 18.318], [-1.534, 2.675, 18.323], [0.022, 7.15, 18.354], [-4.12, 3.562, 19.297], [5.204, 5.348, 19.305], [0.542, 4.46, 19.313], [2.61, 6.247, 20.192], [-2.032, 5.344, 20.227], [1.054, 1.755, 20.193]]}}, {"contact_face": "(111)", "contact_strains_percent": [0.7, 0.7], "area_angstrom2": 75.2, "formula": "Al80N80Os24Zr29", "electron_barrier_eV": 3.0, "hole_barrier_eV": 2.6, "interface_energy_J_per_m2": 2.55, "rough_electron_barrier_at_the_opposite_face_eV": 1.63, "k_mesh": [4, 4, 1], "largest_force_eV_per_angstrom": 0.118, "relaxation_settled": true, "thickest_mixed_layer_angstrom": 1.9, "contact_atoms": 53, "contact_atoms_over_3.6_angstrom_from_the_semiconductors": 34, "structure_from_the_learned_potential": {"lattice_angstrom": [[9.318, 0.0, 0.0], [4.659, 8.069, 0.0], [-1.149, 1.852, 35.682]], "species": ["Os", "Os", "Os", "Os", "Zr", "Zr", "Zr", "Zr", "Os", "Os", "Os", "Os", "Al", "Zr", "Zr", "Zr", "Zr", "Al", "Al", "Al", "Al", "Al", "Al", "N", "N", "N", "N", "N", "N", "N", "N", "Al", "Al", "Al", "Al", "Al", "Al", "Al", "Al", "Al", "Al", "N", "N", "N", "N", "N", "N", "N", "N", "N", "Al", "Al", "Al", "Al", "Al", "Al", "Al", "Al", "Al", "N", "N", "N", "N", "N", "N", "N", "N", "N", "Al", "Al", "Al", "Al", "Al", "Al", "Al", "Al", "Al", "N", "N", "N", "N", "N", "N", "N", "N", "N", "Al", "Al", "Al", "Al", "Al", "Al", "Al", "Al", "Al", "N", "N", "N", "N", "N", "N", "N", "N", "N", "Al", "Al", "Al", "Al", "Al", "Al", "Al", "Al", "Al", "N", "N", "N", "N", "N", "N", "N", "N", "N", "Al", "Al", "Al", "Al", "Al", "Al", "Al", "Al", "Al", "N", "N", "N", "N", "N", "N", "N", "N", "N", "Al", "Al", "Al", "Al", "Al", "Al", "Al", "Al", "Al", "N", "N", "N", "N", "N", "N", "N", "N", "N", "Al", "Al", "Al", "Al", "Al", "Al", "Al", "Al", "Al", "N", "N", "N", "N", "N", "N", "N", "N", "N", "Zr", "Zr", "Zr", "Zr", "Zr", "Os", "Os", "Os", "Os", "Zr", "Zr", "Zr", "Zr", "Os", "Os", "Os", "Os", "Zr", "Zr", "Zr", "Zr", "Os", "Os", "Os", "Os", "Zr", "Zr", "Zr", "Zr", "Os", "Os", "Os", "Os", "Zr", "Zr", "Zr", "Zr"], "cartesian_positions_angstrom": [[1.725, 0.537, -14.836], [4.047, 4.54, -14.673], [6.37, 0.506, -14.622], [8.728, 4.574, -14.615], [13.388, 7.244, -13.737], [8.671, 7.25, -13.719], [10.984, 3.226, -13.702], [6.478, 3.247, -13.584], [6.402, 5.956, -12.897], [3.974, 1.843, -12.785], [8.742, 1.794, -12.78], [11.072, 5.864, -12.702], [1.667, 0.487, -12.453], [4.107, 4.6, -12.005], [6.334, 0.419, -11.943], [8.788, 5.114, -11.39], [10.853, 2.708, -10.555], [9.208, 0.011, -10.433], [7.88, 8.031, -10.375], [7.729, 2.584, -10.372], [4.675, 2.54, -10.264], [6.184, 5.486, -10.269], [11.962, 5.671, -10.028], [4.511, 6.289, -9.737], [6.184, 3.58, -9.733], [7.81, 6.274, -9.724], [9.195, 3.614, -9.729], [1.558, 0.764, -9.723], [3.186, 3.745, -9.709], [7.699, 0.844, -9.581], [4.662, 0.825, -9.508], [10.841, 7.884, -9.238], [9.296, 3.618, -7.837], [7.791, 6.268, -7.83], [4.652, 6.283, -7.8], [6.211, 3.597, -7.803], [3.129, 3.608, -7.792], [1.554, 0.867, -7.799], [7.853, 0.958, -7.66], [4.558, 0.942, -7.595], [10.893, 6.16, -7.456], [10.871, 2.695, -7.271], [10.868, 8.07, -7.225], [6.217, 5.392, -7.24], [7.766, 2.728, -7.177], [4.678, 8.058, -7.169], [4.658, 2.723, -7.164], [7.73, 8.041, -7.15], [9.286, 5.357, -7.139], [3.174, 5.347, -7.106], [0.017, -0.006, -5.255], [10.868, 2.689, -5.3], [12.464, 5.359, -5.209], [7.74, 8.053, -5.248], [4.661, 2.714, -5.249], [6.216, 5.384, -5.3], [10.873, 8.081, -5.229], [7.766, 2.713, -5.263], [9.285, 5.359, -5.234], [7.766, 0.9, -4.716], [9.325, 3.576, -4.688], [10.872, 6.273, -4.736], [1.55, 0.907, -4.694], [3.097, 3.572, -4.684], [4.676, 6.278, -4.682], [4.655, 0.897, -4.72], [6.213, 3.598, -4.694], [7.755, 6.27, -4.681], [7.765, 0.897, -2.781], [9.318, 3.586, -2.781], [10.871, 6.276, -2.781], [1.553, 0.897, -2.781], [3.106, 3.586, -2.781], [4.659, 6.276, -2.781], [4.659, 0.897, -2.781], [6.212, 3.586, -2.781], [7.765, 6.276, -2.781], [0.0, 0.0, -2.193], [10.871, 2.69, -2.193], [12.424, 5.38, -2.193], [7.765, 8.069, -2.193], [4.659, 2.69, -2.193], [6.212, 5.38, -2.193], [10.871, 8.069, -2.193], [7.765, 2.69, -2.193], [9.318, 5.38, -2.193], [0.0, 0.0, -0.294], [10.871, 2.69, -0.294], [12.424, 5.38, -0.294], [7.765, 8.069, -0.294], [4.659, 2.69, -0.294], [6.212, 5.38, -0.294], [10.871, 8.069, -0.294], [7.765, 2.69, -0.294], [9.318, 5.38, -0.294], [7.765, 0.897, 0.294], [9.318, 3.586, 0.294], [10.871, 6.276, 0.294], [1.553, 0.897, 0.294], [3.106, 3.586, 0.294], [4.659, 6.276, 0.294], [4.659, 0.897, 0.294], [6.212, 3.586, 0.294], [7.765, 6.276, 0.294], [7.765, 0.897, 2.193], [9.318, 3.586, 2.193], [10.871, 6.276, 2.193], [1.553, 0.897, 2.193], [3.106, 3.586, 2.193], [4.659, 6.276, 2.193], [4.659, 0.897, 2.193], [6.212, 3.586, 2.193], [7.765, 6.276, 2.193], [0.0, 0.0, 2.781], [10.871, 2.69, 2.781], [12.424, 5.38, 2.781], [7.765, 8.069, 2.781], [4.659, 2.69, 2.781], [6.212, 5.38, 2.781], [10.871, 8.069, 2.781], [7.765, 2.69, 2.781], [9.318, 5.38, 2.781], [-0.001, 0.001, 4.676], [10.865, 2.688, 4.672], [12.423, 5.386, 4.672], [7.772, 8.063, 4.674], [4.67, 2.684, 4.68], [6.222, 5.378, 4.674], [10.87, 8.073, 4.675], [7.762, 2.69, 4.675], [9.309, 5.385, 4.679], [7.759, 0.9, 5.295], [9.305, 3.593, 5.28], [10.858, 6.284, 5.28], [1.562, 0.887, 5.258], [3.108, 3.585, 5.23], [4.672, 6.273, 5.259], [4.661, 0.886, 5.297], [6.221, 3.59, 5.297], [7.761, 6.279, 5.321], [3.109, 3.585, 7.089], [1.573, 0.871, 7.134], [4.691, 6.271, 7.134], [10.853, 6.298, 7.165], [9.29, 3.593, 7.164], [7.757, 0.902, 7.194], [4.664, 0.878, 7.197], [6.231, 3.593, 7.198], [7.744, 6.288, 7.231], [10.866, 2.683, 7.649], [12.427, 5.387, 7.65], [4.653, 2.694, 7.711], [4.669, 8.063, 7.718], [9.31, 5.385, 7.823], [7.772, 2.687, 7.858], [10.878, 8.065, 7.858], [3.112, 0.012, 7.862], [6.204, 5.37, 7.865], [1.573, 2.629, 9.469], [3.169, 5.392, 9.471], [4.625, 2.71, 9.562], [4.688, 8.052, 9.577], [9.249, 5.421, 9.696], [7.748, 2.668, 9.79], [6.226, 0.026, 9.79], [3.116, 0.073, 9.818], [6.156, 5.338, 9.823], [3.05, 3.618, 10.1], [1.487, 0.943, 10.251], [4.584, 6.311, 10.254], [9.423, 3.556, 10.321], [10.951, 6.198, 10.321], [4.7, 0.999, 10.362], [6.142, 3.501, 10.364], [7.867, 0.84, 10.38], [7.731, 6.298, 10.399], [11.016, 4.394, 11.638], [9.737, 1.654, 12.124], [12.753, 6.871, 12.129], [5.376, 2.272, 12.276], [7.521, 6.436, 12.604], [5.258, 5.12, 13.595], [2.865, 0.979, 13.598], [7.522, 1.043, 13.606], [9.9, 5.06, 13.798], [7.573, 3.668, 14.352], [9.938, 7.766, 14.359], [2.944, 3.694, 14.401], [5.256, 7.734, 14.507], [5.233, 2.371, 15.354], [9.885, 2.368, 15.374], [12.221, 6.41, 15.391], [7.57, 6.401, 15.421], [2.925, 1.034, 16.265], [5.238, 5.041, 16.263], [7.555, 1.03, 16.289], [9.888, 5.069, 16.327], [9.89, 7.761, 17.242], [7.548, 3.714, 17.246], [5.239, 7.74, 17.279], [2.917, 3.716, 17.245], [9.894, 2.374, 18.145], [12.225, 6.404, 18.177], [5.234, 2.374, 18.182], [7.562, 6.405, 18.185], [2.912, 1.032, 19.133], [5.241, 5.052, 19.178], [7.55, 1.026, 19.13], [9.889, 5.07, 19.131], [7.551, 3.734, 20.082], [9.873, 7.746, 20.07], [2.921, 3.734, 20.075], [5.248, 7.726, 20.046]]}, "structure_relaxed_in_r2scan": {"lattice_angstrom": [[9.318, 0.0, 0.0], [4.659, 8.069, 0.0], [-1.17, 1.499, 35.615]], "species": ["Os", "Os", "Os", "Os", "Zr", "Zr", "Zr", "Zr", "Os", "Os", "Os", "Os", "Al", "Zr", "Zr", "Zr", "Zr", "Al", "Al", "Al", "Al", "Al", "Al", "N", "N", "N", "N", "N", "N", "N", "N", "Al", "Al", "Al", "Al", "Al", "Al", "Al", "Al", "Al", "Al", "N", "N", "N", "N", "N", "N", "N", "N", "N", "Al", "Al", "Al", "Al", "Al", "Al", "Al", "Al", "Al", "N", "N", "N", "N", "N", "N", "N", "N", "N", "Al", "Al", "Al", "Al", "Al", "Al", "Al", "Al", "Al", "N", "N", "N", "N", "N", "N", "N", "N", "N", "Al", "Al", "Al", "Al", "Al", "Al", "Al", "Al", "Al", "N", "N", "N", "N", "N", "N", "N", "N", "N", "Al", "Al", "Al", "Al", "Al", "Al", "Al", "Al", "Al", "N", "N", "N", "N", "N", "N", "N", "N", "N", "Al", "Al", "Al", "Al", "Al", "Al", "Al", "Al", "Al", "N", "N", "N", "N", "N", "N", "N", "N", "N", "Al", "Al", "Al", "Al", "Al", "Al", "Al", "Al", "Al", "N", "N", "N", "N", "N", "N", "N", "N", "N", "Al", "Al", "Al", "Al", "Al", "Al", "Al", "Al", "Al", "N", "N", "N", "N", "N", "N", "N", "N", "N", "Zr", "Zr", "Zr", "Zr", "Zr", "Os", "Os", "Os", "Os", "Zr", "Zr", "Zr", "Zr", "Os", "Os", "Os", "Os", "Zr", "Zr", "Zr", "Zr", "Os", "Os", "Os", "Os", "Zr", "Zr", "Zr", "Zr", "Os", "Os", "Os", "Os", "Zr", "Zr", "Zr", "Zr"], "cartesian_positions_angstrom": [[1.778, 0.865, -14.798], [4.103, 4.893, -14.625], [6.425, 0.862, -14.642], [8.788, 4.919, -14.55], [13.45, 7.588, -13.684], [8.721, 7.597, -13.644], [11.046, 3.536, -13.655], [6.528, 3.592, -13.663], [6.451, 6.272, -12.78], [4.028, 2.188, -12.799], [8.797, 2.166, -12.752], [11.111, 6.233, -12.504], [1.735, 0.784, -12.424], [4.187, 4.852, -12.012], [6.433, 0.892, -12.028], [8.821, 5.149, -11.466], [10.851, 2.777, -10.497], [9.206, -0.05, -10.542], [7.832, 7.972, -10.42], [7.77, 2.668, -10.304], [4.653, 2.604, -10.287], [6.238, 5.472, -10.228], [12.059, 5.596, -9.937], [4.548, 6.264, -9.71], [6.189, 3.587, -9.698], [7.836, 6.259, -9.678], [9.213, 3.664, -9.67], [1.53, 0.785, -9.769], [3.198, 3.74, -9.628], [7.626, 0.81, -9.701], [4.66, 0.814, -9.595], [10.759, 7.698, -9.699], [9.302, 3.62, -7.802], [7.81, 6.264, -7.818], [4.661, 6.281, -7.797], [6.21, 3.589, -7.798], [3.129, 3.593, -7.738], [1.545, 0.864, -7.841], [7.77, 0.904, -7.785], [4.617, 0.903, -7.701], [10.887, 6.242, -7.545], [10.869, 2.68, -7.238], [10.861, 8.08, -7.158], [6.222, 5.388, -7.212], [7.765, 2.689, -7.197], [4.65, 8.07, -7.204], [4.663, 2.691, -7.164], [7.742, 8.056, -7.175], [9.32, 5.369, -7.12], [3.144, 5.365, -7.113], [0.002, 0.002, -5.29], [10.865, 2.678, -5.302], [12.446, 5.371, -5.225], [7.749, 8.061, -5.277], [4.663, 2.692, -5.264], [6.216, 5.381, -5.298], [10.869, 8.082, -5.241], [7.765, 2.69, -5.289], [9.304, 5.369, -5.237], [7.766, 0.897, -4.688], [9.32, 3.575, -4.686], [10.875, 6.277, -4.688], [1.548, 0.896, -4.689], [3.099, 3.574, -4.684], [4.672, 6.282, -4.682], [4.65, 0.895, -4.685], [6.216, 3.589, -4.689], [7.758, 6.274, -4.677], [7.765, 0.897, -2.781], [9.318, 3.586, -2.781], [10.871, 6.276, -2.781], [1.553, 0.897, -2.781], [3.106, 3.586, -2.781], [4.659, 6.276, -2.781], [4.659, 0.897, -2.781], [6.212, 3.586, -2.781], [7.765, 6.276, -2.781], [0.0, 0.0, -2.193], [10.871, 2.69, -2.193], [12.424, 5.38, -2.193], [7.765, 8.069, -2.193], [4.659, 2.69, -2.193], [6.212, 5.38, -2.193], [10.871, 8.069, -2.193], [7.765, 2.69, -2.193], [9.318, 5.38, -2.193], [0.0, 0.0, -0.294], [10.871, 2.69, -0.294], [12.424, 5.38, -0.294], [7.765, 8.069, -0.294], [4.659, 2.69, -0.294], [6.212, 5.38, -0.294], [10.871, 8.069, -0.294], [7.765, 2.69, -0.294], [9.318, 5.38, -0.294], [7.765, 0.897, 0.294], [9.318, 3.586, 0.294], [10.871, 6.276, 0.294], [1.553, 0.897, 0.294], [3.106, 3.586, 0.294], [4.659, 6.276, 0.294], [4.659, 0.897, 0.294], [6.212, 3.586, 0.294], [7.765, 6.276, 0.294], [7.765, 0.897, 2.193], [9.318, 3.586, 2.193], [10.871, 6.276, 2.193], [1.553, 0.897, 2.193], [3.106, 3.586, 2.193], [4.659, 6.276, 2.193], [4.659, 0.897, 2.193], [6.212, 3.586, 2.193], [7.765, 6.276, 2.193], [0.0, 0.0, 2.781], [10.871, 2.69, 2.781], [12.424, 5.38, 2.781], [7.765, 8.069, 2.781], [4.659, 2.69, 2.781], [6.212, 5.38, 2.781], [10.871, 8.069, 2.781], [7.765, 2.69, 2.781], [9.318, 5.38, 2.781], [-0.003, 0.002, 4.687], [10.864, 2.687, 4.685], [12.423, 5.386, 4.686], [7.773, 8.061, 4.685], [4.667, 2.686, 4.694], [6.222, 5.377, 4.684], [10.868, 8.072, 4.686], [7.761, 2.69, 4.686], [9.305, 5.387, 4.686], [7.758, 0.9, 5.283], [9.306, 3.597, 5.264], [10.856, 6.281, 5.264], [1.562, 0.884, 5.244], [3.106, 3.586, 5.221], [4.675, 6.275, 5.245], [4.66, 0.887, 5.28], [6.222, 3.591, 5.28], [7.761, 6.278, 5.31], [3.108, 3.586, 7.104], [1.567, 0.866, 7.14], [4.694, 6.277, 7.141], [10.851, 6.298, 7.166], [9.289, 3.592, 7.165], [7.76, 0.9, 7.207], [4.663, 0.876, 7.2], [6.231, 3.596, 7.2], [7.744, 6.288, 7.244], [10.859, 2.68, 7.62], [12.426, 5.395, 7.618], [4.656, 2.692, 7.673], [4.67, 8.062, 7.707], [9.313, 5.38, 7.81], [7.773, 2.693, 7.824], [10.875, 8.061, 7.821], [3.108, 0.014, 7.832], [6.203, 5.372, 7.837], [1.572, 2.613, 9.455], [3.183, 5.406, 9.455], [4.63, 2.708, 9.543], [4.68, 8.049, 9.604], [9.253, 5.418, 9.71], [7.743, 2.664, 9.78], [6.224, 0.029, 9.778], [3.109, 0.078, 9.823], [6.145, 5.343, 9.835], [3.056, 3.617, 10.008], [1.484, 0.946, 10.237], [4.578, 6.308, 10.241], [9.427, 3.539, 10.312], [10.962, 6.202, 10.296], [4.699, 1.0, 10.304], [6.142, 3.502, 10.313], [7.846, 0.851, 10.306], [7.734, 6.299, 10.376], [11.066, 4.375, 11.578], [9.724, 1.767, 12.145], [12.617, 6.832, 12.193], [5.386, 2.281, 12.256], [7.568, 6.436, 12.579], [5.259, 5.135, 13.572], [2.874, 0.994, 13.568], [7.554, 1.035, 13.584], [9.922, 5.104, 13.729], [7.584, 3.685, 14.322], [9.939, 7.773, 14.341], [2.956, 3.697, 14.322], [5.284, 7.736, 14.479], [5.267, 2.37, 15.308], [9.895, 2.378, 15.322], [12.242, 6.422, 15.352], [7.584, 6.401, 15.397], [2.951, 1.035, 16.231], [5.255, 5.037, 16.234], [7.582, 1.024, 16.263], [9.913, 5.064, 16.284], [9.915, 7.751, 17.244], [7.584, 3.714, 17.213], [5.263, 7.741, 17.247], [2.934, 3.716, 17.207], [9.926, 2.362, 18.081], [12.24, 6.409, 18.134], [5.262, 2.356, 18.133], [7.598, 6.409, 18.157], [2.942, 1.024, 19.112], [5.269, 5.054, 19.132], [7.586, 1.015, 19.114], [9.923, 5.065, 19.129], [7.598, 3.719, 19.996], [9.903, 7.74, 20.068], [2.937, 3.721, 19.997], [5.279, 7.736, 20.004]]}}], "notes_on_the_results": {"notes": ["in all of its cells the two crystals have mixed, so the interface isn't abrupt: the barrier there is that of the mixed layer found, and not of the contact's own crystal and face, and the interface energy includes the heat of that reaction, as far as this thin cell and short search let it go", "the search could add or remove atoms at the chemical potentials given, as if from a reservoir, and the interface energy includes what that gained; had the two crystals been their only source, with pure elements left over, the same cells would give 2.82 J/m², or less if those elements reacted in turn"]}, "run_times": ["structure search with the learned potential PET-MAD, 2 runs (167 to 213 atoms): 1,003 to 1,213 s each on 16 vCPUs (AMD EPYC).", "r²SCAN relaxation in our DFT code, 2 runs (167 to 213 atoms): 202 to 484 s each on 16 vCPUs (Intel Xeon).", "r²SCAN single point in our DFT code (167 atoms): 909 s on 16 vCPUs (Intel Xeon).", "r²SCAN single point in our DFT code (213 atoms): 379 s on 16 vCPUs (Intel Xeon)."]}